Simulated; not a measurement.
{"material": "amorphous SiO₂/largely crystalline HfO₂ with an oxide layer of 50% V and 50% Y, at 3.6×10¹⁴ cations/cm²", "family": "thinner and thicker dipole layers between amorphous silica and largely crystalline hafnia", "design": {"dopant": "V", "codopant": "Y", "share": 50, "cations": 4}, "added_cations_1e14_per_cm2": {"V": 1.81, "Y": 1.81}, "method": "Learned potentials made this structure. NEP89 quenched the two films, and PET-MAD relaxed them, and then, with every mass set to 25 u, melted the middle of the stack at 5000 K, held it at 3200 K for 4.5 ps, cooled it to 1400 K in 9 ps and then to 100 K, and relaxed it. r²SCAN at 500 eV (PAW, Γ point, dipole correction) then relaxed it for up to 12 steps, towards 0.12 eV/Å. Atoms tagged 0 stayed where the potentials put them, and those tagged 2 moved as one body. The undoped stacks' and crystalline oxides' values were calculated beforehand in the DFT code, with the same PAW files. A threshold shift is the vacuum step of a blank, which is the same stack with a layer of HfO₂, less this stack's. The blank's layer has as many cations as this one. What HSE06 adds to the blank is taken from a blank with eight. No cell was tested for whether bonds still join the silica to the hafnia.", "check_against_measurements": "At this dose the method failed its check. With La, Al and Y, mean shifts from the blank were 0.165 V off, where predicting no shift gives 0.166, though the three came out in the measured order. From the stack with no layer, which wasn't the check's zero, they were 0.05 V off. The measured values were interpolated or scaled from other doses, and the other elements and quantities are unchecked at this one. No measured shift was compared for V. Measured with Y alone, in other stacks: −0.14 V for 0.1 nm of its oxide, and −0.22 V for 0.7 nm (Zheng et al., IEEE Transactions on Electron Devices, 2022).", "limits": "There is no silicon channel, gate metal or fixed charge, and the layer was put at the interface by hand. The potentials have no explicit long-range electrostatics. PET-MAD's energies favour large dipoles more than r²SCAN's do, so it probably exaggerates differences between layers. The slab's free faces can set its gap. The melt's height is fixed by an assumed volume for each oxide, which the added thickness mostly repeats.", "note": "This is one small glass. Its step scatters from glass to glass by 0.6 to 1.2 V, depending on the layer, so only the mean of many is a prediction. A state's shares are as the DFT code divides it among the atoms, and another division would give other shares.", "zero_of_the_shifts": "The blank only adds HfO₂ to HfO₂, which should shift nothing, yet its vacuum step lies 0.21 ± 0.05 V from that of the stack with no layer, for an unknown cause. So the zero of these shifts is unsure by about that much, and those from the blank were mostly more negative than the measured ones. This layer's mean shift is negative from the blank and positive from the stack with no layer, so the calculation doesn't show which way it moves a threshold.", "threshold_shift_of_all_cells_V": {"mean": -0.202, "standard_error": 0.075, "cells": 128, "mean_from_the_stack_with_no_layer": 0.011}, "r2SCAN": {"vacuum_step_hafnia_less_silica_eV": -1.747, "slab_gap_eV": 2.323, "highest_filled_state_shares": {"O": 0.94, "Si": 0.02, "Hf": 0.0, "Y": 0.04, "V": 0.0}, "lowest_empty_state_shares": {"O": 0.24, "Si": 0.0, "Hf": 0.05, "Y": 0.0, "V": 0.71}, "threshold_shift_V": 0.83, "largest_force_left_eV_per_angstrom": 0.056, "dopants": {"V": {"effective_coordination_number": 3.66, "oxygen_bond_angstrom": 1.707, "share_of_its_oxygens_on_Si": 0.25, "share_of_its_oxygens_on_Hf": 0.62}, "Y": {"effective_coordination_number": 4.13, "oxygen_bond_angstrom": 2.211, "share_of_its_oxygens_on_Si": 0.7, "share_of_its_oxygens_on_Hf": 0.4}}, "Si_O_Si_bridges": 41, "oxygens_on_one_Si": 13, "O_O_bonds": 0}, "structure_from_the_learned_potentials": {"cell_angstrom": [10.5, 10.5, 28.0], "elements": "O Si O O O O O O Si Si O O O Si O O O Si O O Si O O O Si Si O Si Si Si Si O O O O O O Si Si O Si O Si O O O O O Si Si O O O Si O O O Si O O Si O Si O O Si Si O O O O O Hf O O O Hf O O O O O O O O O Hf O Hf O O O O O O O Hf O O O O O Hf O Hf O O O Hf O Hf Hf Hf O O O Hf O Hf Hf O O O Hf Hf O Hf O Hf O O Hf O O O Hf O Hf Hf Hf O Hf O O Y O V O O O O Y V O O O", "tags": "110000110001111101010001101100011000100010010101110001001001010101101000212111222211222212122122111221111212222212121111211221222122111112122111111111111111", "positions_angstrom": [[0.97, 5.181, 11.446], [0.689, 1.291, 9.351], [7.84, 9.416, 5.725], [8.157, 5.403, 7.514], [1.144, 0.239, 5.972], [3.814, 4.537, 5.712], [7.452, 9.175, 10.285], [6.406, 0.937, 9.881], [5.002, 1.686, 6.247], [2.759, 5.348, 6.675], [5.724, 2.92, 5.501], [5.923, 1.593, 13.296], [4.919, 9.164, 10.346], [5.087, 0.277, 13.959], [6.172, 4.258, 12.276], [8.682, 8.554, 12.681], [7.448, 3.324, 9.023], [9.908, 8.817, 13.828], [1.737, 1.59, 8.094], [3.966, 1.043, 14.812], [8.158, 5.497, 5.887], [0.932, 2.723, 5.774], [3.029, 6.828, 6.093], [9.364, 4.918, 9.89], [0.208, 0.632, 12.138], [9.995, 9.21, 8.777], [9.897, 8.644, 10.288], [0.171, 4.264, 10.538], [6.322, 9.556, 6.291], [4.019, 7.942, 6.709], [8.679, 4.283, 8.564], [5.275, 5.679, 10.074], [8.98, 9.18, 15.117], [1.177, 5.092, 6.574], [6.14, 9.698, 7.909], [0.122, 8.522, 5.729], [0.43, 9.934, 13.225], [4.744, 5.787, 8.571], [5.435, 4.437, 5.956], [9.903, 0.354, 8.827], [4.584, 8.619, 11.909], [5.652, 0.36, 5.631], [0.051, 3.935, 6.352], [3.227, 7.746, 12.0], [9.838, 3.474, 7.746], [5.05, 3.152, 10.145], [8.956, 8.503, 7.765], [1.149, 0.595, 10.77], [0.25, 2.801, 14.359], [6.097, 2.366, 9.196], [4.578, 7.365, 8.146], [5.369, 8.294, 5.877], [9.338, 4.465, 5.398], [8.729, 9.319, 11.225], [8.583, 6.984, 5.486], [2.973, 9.179, 6.618], [0.383, 2.803, 9.997], [1.333, 9.26, 6.575], [5.412, 1.902, 7.792], [3.632, 4.7, 11.952], [9.041, 8.372, 6.143], [5.789, 7.806, 12.633], [1.845, 1.586, 6.474], [0.369, 2.057, 12.88], [5.596, 4.886, 7.518], [4.972, 4.457, 11.153], [6.156, 9.854, 9.566], [3.397, 1.702, 6.064], [9.178, 0.351, 11.593], [3.217, 5.222, 8.258], [0.969, 8.95, 8.132], [6.674, 5.241, 5.257], [6.557, 7.796, 22.316], [4.639, 2.602, 19.158], [0.014, 6.058, 22.69], [9.371, 6.02, 19.109], [10.316, 5.891, 15.25], [7.214, 3.413, 14.825], [2.455, 9.554, 22.737], [5.26, 9.545, 22.686], [2.774, 4.298, 20.913], [0.054, 4.31, 20.727], [2.172, 8.032, 18.002], [9.224, 2.648, 19.083], [2.456, 6.048, 22.731], [8.03, 0.8, 20.926], [6.556, 0.797, 22.313], [7.702, 9.55, 22.743], [0.153, 4.152, 18.62], [0.061, 0.801, 20.73], [6.62, 6.184, 18.831], [0.006, 2.561, 22.681], [2.78, 0.799, 20.922], [3.889, 4.285, 17.113], [5.311, 7.791, 20.728], [8.033, 7.804, 20.932], [5.594, 7.886, 18.448], [4.089, 6.051, 19.088], [6.742, 9.697, 18.4], [5.303, 4.296, 20.72], [2.45, 2.553, 22.732], [0.095, 4.401, 14.016], [5.326, 0.782, 18.494], [1.153, 10.358, 17.47], [3.398, 2.48, 15.97], [0.062, 7.815, 20.737], [4.55, 3.588, 14.59], [8.026, 4.305, 20.92], [3.894, 6.048, 21.203], [7.697, 2.55, 22.732], [9.144, 6.054, 21.216], [1.306, 4.302, 22.31], [3.011, 6.196, 17.152], [5.309, 0.792, 20.725], [1.366, 5.734, 18.399], [5.259, 6.041, 22.682], [8.469, 9.328, 17.189], [6.362, 1.673, 17.067], [0.367, 7.548, 18.69], [8.079, 5.995, 17.381], [5.255, 2.549, 22.679], [9.77, 7.518, 17.046], [7.141, 7.794, 16.898], [1.312, 7.804, 22.32], [1.307, 0.802, 22.315], [8.303, 6.167, 15.267], [3.896, 9.549, 21.209], [7.702, 6.047, 22.741], [9.14, 2.554, 21.207], [2.954, 9.298, 15.86], [0.012, 9.562, 22.701], [3.89, 2.55, 21.202], [1.92, 6.01, 15.472], [1.633, 2.67, 15.212], [1.201, 2.53, 18.276], [8.04, 2.62, 16.538], [8.926, 0.806, 17.255], [6.552, 4.298, 22.308], [10.438, 0.997, 18.586], [9.148, 9.554, 21.221], [2.781, 7.801, 20.925], [5.327, 4.445, 18.591], [9.66, 4.54, 16.88], [9.606, 9.398, 18.972], [2.339, 6.101, 12.903], [4.601, 7.315, 16.838], [5.961, 3.255, 13.734], [9.514, 2.239, 15.186], [6.106, 9.848, 14.778], [7.059, 4.205, 17.454], [3.615, 0.918, 17.38], [6.965, 7.942, 14.383], [2.745, 9.723, 17.356], [4.381, 10.028, 12.723], [0.188, 7.406, 13.941], [4.154, 9.492, 18.923]]}, "structure_after_r2SCAN": {"cell_angstrom": [10.5, 10.5, 28.0], "elements": "O Si O O O O O O Si Si O O O Si O O O Si O O Si O O O Si Si O Si Si Si Si O O O O O O Si Si O Si O Si O O O O O Si Si O O O Si O O O Si O O Si O Si O O Si Si O O O O O Hf O O O Hf O O O O O O O O O Hf O Hf O O O O O O O Hf O O O O O Hf O Hf O O O Hf O Hf Hf Hf O O O Hf O Hf Hf O O O Hf Hf O Hf O Hf O O Hf O O O Hf O Hf Hf Hf O Hf O O Y O V O O O O Y V O O O", "tags": "110000110001111101010001101100011000100010010101110001001001010101101000212111222211222212122122111221111212222212121111211221222122111112122111111111111111", "positions_angstrom": [[1.285, 5.142, 11.086], [0.704, 1.267, 9.32], [7.84, 9.416, 5.725], [8.157, 5.403, 7.514], [1.144, 0.239, 5.972], [3.814, 4.537, 5.712], [7.573, 9.268, 10.257], [6.426, 0.94, 9.871], [5.002, 1.686, 6.247], [2.759, 5.348, 6.675], [5.724, 2.92, 5.501], [6.413, 1.471, 13.002], [5.056, 9.042, 10.242], [5.498, 0.234, 13.709], [6.55, 4.194, 12.025], [8.814, 8.54, 12.604], [7.448, 3.324, 9.023], [10.143, 8.755, 13.62], [1.737, 1.59, 8.094], [4.4, 1.081, 14.5], [8.158, 5.497, 5.887], [0.932, 2.723, 5.774], [3.029, 6.828, 6.093], [9.41, 4.915, 9.874], [0.44, 0.589, 12.037], [9.995, 9.21, 8.777], [9.98, 8.638, 10.278], [0.265, 4.25, 10.402], [6.322, 9.556, 6.291], [4.019, 7.942, 6.709], [8.679, 4.283, 8.564], [5.33, 5.68, 10.053], [9.339, 9.175, 14.946], [1.177, 5.092, 6.574], [6.14, 9.698, 7.909], [0.122, 8.522, 5.729], [0.689, 9.85, 13.049], [4.744, 5.787, 8.571], [5.435, 4.437, 5.956], [9.903, 0.354, 8.827], [4.758, 8.528, 11.797], [5.652, 0.36, 5.631], [0.051, 3.935, 6.352], [3.358, 7.756, 11.867], [9.838, 3.474, 7.746], [5.061, 3.149, 10.126], [8.956, 8.503, 7.765], [1.302, 0.526, 10.639], [0.789, 2.826, 14.161], [6.106, 2.361, 9.183], [4.578, 7.365, 8.146], [5.369, 8.294, 5.877], [9.338, 4.465, 5.398], [8.843, 9.37, 11.198], [8.583, 6.984, 5.486], [2.973, 9.179, 6.618], [0.321, 2.733, 9.995], [1.333, 9.26, 6.575], [5.412, 1.902, 7.792], [3.955, 4.669, 12.105], [9.041, 8.372, 6.143], [5.92, 7.658, 12.529], [1.845, 1.586, 6.474], [0.743, 1.989, 12.756], [5.596, 4.886, 7.518], [5.171, 4.441, 11.132], [6.235, 9.86, 9.539], [3.397, 1.702, 6.064], [9.36, 0.375, 11.594], [3.217, 5.222, 8.258], [0.969, 8.95, 8.132], [6.674, 5.241, 5.257], [7.082, 7.793, 21.922], [5.083, 2.603, 18.758], [0.538, 6.054, 22.295], [9.893, 6.014, 18.75], [10.641, 5.887, 14.971], [7.987, 3.216, 14.405], [2.98, 9.55, 22.342], [5.785, 9.542, 22.292], [3.299, 4.295, 20.518], [0.579, 4.306, 20.332], [2.678, 8.023, 17.601], [9.736, 2.666, 18.676], [2.981, 6.045, 22.336], [8.555, 0.796, 20.531], [7.081, 0.794, 21.918], [8.227, 9.547, 22.348], [0.694, 4.14, 18.244], [0.586, 0.797, 20.335], [7.084, 6.139, 18.543], [0.531, 2.558, 22.286], [3.304, 0.795, 20.527], [4.346, 4.335, 16.744], [5.836, 7.787, 20.334], [8.557, 7.8, 20.538], [6.036, 7.841, 18.093], [4.579, 6.095, 18.68], [7.178, 9.676, 18.104], [5.828, 4.292, 20.326], [2.975, 2.55, 22.337], [0.484, 4.385, 13.739], [5.799, 0.765, 18.126], [1.611, 10.327, 17.056], [3.942, 2.501, 15.692], [0.587, 7.811, 20.342], [5.329, 3.49, 14.444], [8.551, 4.301, 20.525], [4.419, 6.044, 20.809], [8.222, 2.547, 22.337], [9.669, 6.05, 20.822], [1.831, 4.299, 21.915], [3.48, 6.218, 16.721], [5.834, 0.789, 20.331], [1.88, 5.73, 18.009], [5.784, 6.038, 22.287], [8.902, 9.31, 16.924], [6.826, 1.672, 16.722], [0.876, 7.539, 18.295], [8.526, 5.957, 17.115], [5.78, 2.545, 22.284], [10.252, 7.444, 16.68], [7.607, 7.752, 16.68], [1.837, 7.8, 21.925], [1.832, 0.799, 21.92], [8.636, 6.124, 14.998], [4.42, 9.546, 20.814], [8.227, 6.043, 22.346], [9.664, 2.55, 20.812], [3.47, 9.296, 15.469], [0.537, 9.558, 22.306], [4.415, 2.546, 20.808], [2.276, 6.063, 15.136], [2.254, 2.857, 14.852], [1.724, 2.514, 17.897], [8.568, 2.602, 16.268], [9.32, 0.766, 17.013], [7.077, 4.294, 21.914], [10.943, 0.99, 18.184], [9.673, 9.55, 20.826], [3.305, 7.798, 20.53], [5.787, 4.442, 18.209], [10.094, 4.535, 16.574], [10.132, 9.372, 18.614], [2.492, 6.078, 12.698], [5.138, 7.263, 16.378], [6.602, 3.123, 13.443], [10.255, 2.212, 15.204], [6.464, 9.797, 14.58], [7.489, 4.187, 17.082], [4.078, 0.886, 17.036], [7.094, 7.794, 14.27], [3.221, 9.718, 16.963], [4.71, 9.979, 12.542], [0.42, 7.344, 13.617], [4.614, 9.464, 18.533]]}, "run_times": ["melt and quench of 2 cells with the learned potential PET-MAD, 64 runs (156 atoms): 1,928 to 7,287 s each on 4 vCPUs (AMD EPYC, Intel Xeon).", "r²SCAN relaxation, 128 runs (156 atoms): 80 to 894 s each on 16 vCPUs (AMD EPYC, Intel Xeon).", "HSE06 single point, 4 runs (156 atoms): 507 to 569 s each on 16 vCPUs (AMD EPYC)."]}